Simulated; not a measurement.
{"film": "amorphous In–Ga oxide (In:Ga = 1:2)", "defect": "an oxygen vacancy", "method": "Plane-wave PAW DFT in VASP 6.6.1, with the potentials In_d, Ga_d_GW, Zn, O and H, at 450 eV, in a periodic amorphous cell of about 72 metal atoms, made self-consistent at the one k-point (¼, ¼, ¼). Each run begins with a rough one in PBEsol, which in a charged cell gives a BRMIX warning, as it starts from neutral atoms. Every run is a single point at a structure that r²SCAN relaxed in our DFT code, in a cell that a learned potential had quenched. A defect's structure is a minimum from a search about one site. It needn't be the lowest there, nor its charge the stable one. The cell has one defect for about 100 O, and a uniform background cancels any charge. Its O are matched to the perfect film's by the least movement, which also names any vacant site, and a distance from the defect is from the nearest of that site and its H. r²SCAN and LAK are meta-GGAs, and HSE06 is a screened hybrid. A quadrupole coupling, as NMR sees it, is C_Q = eQV_zz/h, where V_zz is the largest principal value in size of the electric field gradient at the nucleus, with the atoms at rest and no spin. η is that tensor's asymmetry, from 0 to 1, and near 1 the sign of C_Q means little. Q is 2.85783 for ²H, −25.58 for ¹⁷O, 772 for ¹¹⁵In, 107 for ⁷¹Ga and 122 for ⁶⁷Zn, in mb (Pyykkö, Mol. Phys. 116, 1328, 2018), the last good to 8%. The cores are frozen, so their polarisation is left out. The atoms described are any H, any hydroxyl's O, the nearest metal to any H on metal and, where electrons are trapped, the nearby metal or pair of metals whose spheres gain most s electrons in r²SCAN. Beside an H, those must also match the metals that hold the electrons in our DFT code. If that leaves no O or no metal, the most changed one is added, which is that within 4 Å whose 1s level the defect moves most, up or down. In, Ga and Zn count as bonded to O within 2.65, 2.35 and 2.5 Å, and to H within 2.45, 2.2 and 2.25, and H to O within 1.3.", "film's_making": "The film is modelled by 8 cubic, periodic and stoichiometric cells of 180 atoms, with no surface and no hydrogen of their own. A learned potential cooled each from a melt, at 10 K/ps from 1,900 to 700 K, at no pressure. r²SCAN relaxed the cells to zero pressure, though a cube keeps a shear stress of about 1 GPa, and aged them: it put a vacancy (neutral, and +2) or a proton at each O, or a hydride beside each metal atom, relaxed, undid that and relaxed again, and kept any form that was over 0.04 eV lower with no O–O or metal–metal bond. A wider search can still find lower ones. A sputtered or ALD film isn't made so, and its structure may differ.", "known_errors": "Against PySCF's r²SCAN with all electrons in 11 small molecules, the gradients at In, Ga and Zn were on average 10 to 12% too small with the usual potentials, and 2 to 4% with semicore ones, which free the next s and p shells. With either they were about 4% too small at O, and 3% too large at H. In four cells of amorphous InGaZnO₄, semicore potentials raised In's by 10%, Ga's by 9% and Zn's by 4%. No value here is corrected for that. In five defects' cells with the usual potentials, a cutoff of 600 eV or four k-points moved an element's in r²SCAN by under 1% on average. No larger cell was tried, and no second code has repeated a film.", "lab_check": "Against seven measured couplings of Zn, Ga and O in crystalline oxides and hydroxides, r²SCAN's median miss was 20%, which misses our bar of 15%, LAK's 20% and HSE06's 18%. r²SCAN's were 20 to 26% too small at three Ga, 43% at the one Zn, and up to 17% too large at three O. With semicore potentials, which we tried afterwards, its median miss was 18%. We found none at In or H, or in a film.", "series": "Quadrupole couplings: oxygen vacancies in amorphous In–Ga oxide (In:Ga = 1:2)", "cell": {"name": "cell 5, site 80", "atoms_with_no_defect": "In24 Ga48 O108", "side_Å": 13.04, "film's_density_g/cm³": 5.82}, "charge": "+2", "metals_about_the_vacant_site_in_the_perfect_film": "In3Ga", "atoms_within_4_Å_of_the_defect_or_described_below,_by_their_numbers_in_this_cell,_xyz_in_Å": "the vacant site: 0.00 0.00 0.00; O 136: 2.21 -0.03 0.34; In 9: 1.28 -1.89 -0.18; In 17: 0.98 1.57 1.37; O 90: -0.48 -2.17 0.95; Ga 37: -1.57 -0.85 1.77; O 93: -0.79 0.81 2.28; O 159: 0.32 -1.65 -2.04; O 175: -2.71 -0.03 0.44; In 16: 0.10 0.28 -2.84; O 77: -1.10 1.88 -2.14; O 176: -0.14 3.08 0.51; O 81: 2.00 1.02 -2.55; O 121: -2.13 -0.47 -2.75; Ga 36: -1.32 3.18 -0.94; O 124: -2.34 -2.70 -1.08; O 152: 2.32 0.64 2.86; O 135: -0.37 -1.47 3.46; In 20: 3.62 0.27 -1.41; Ga 45: -1.57 -2.34 -2.71; O 167: 2.88 -2.14 -1.60; In 23: -3.68 -0.95 -1.11", "about_this_form": ["The film doesn't go back once this defect is undone, so its changes include a lasting rearrangement."], "nuclei": [{"nucleus": "¹⁷O of atom 136", "is": "the most changed O within 4 Å", "neighbours_(and_how_many_O_each_metal_has)": "Ga at 2.04 Å (5 O), In at 2.14 Å (5 O), In at 2.26 Å (6 O), In at 2.26 Å (5 O)", "from_the_defect_Å": 2.24, "in_the_perfect_film": "Ga at 1.87 Å (5 O), In at 2.10 Å (5 O), In at 2.17 Å (6 O), In at 2.47 Å (6 O)", "moved_from_there_Å": 0.38, "in_the_perfect_film_in_r²SCAN": {"C_Q_MHz": 2.39, "η": 0.4}, "C_Q_MHz": {"r²SCAN": 1.67, "LAK": 1.62, "HSE06": 1.73}, "η": {"r²SCAN": 0.64, "LAK": 0.71, "HSE06": 0.55}}, {"nucleus": "¹¹⁵In of atom 23", "is": "the most changed metal within 4 Å", "neighbours": "O at 2.06, 2.18, 2.20, 2.20 and 2.31 Å; nearest metal Ga at 2.99 Å", "from_the_defect_Å": 3.96, "in_the_perfect_film": "O at 2.02, 2.16, 2.18, 2.20, 2.26 and 2.51 Å; nearest metal Ga at 3.11 Å", "moved_from_there_Å": 0.36, "in_the_perfect_film_in_r²SCAN": {"C_Q_MHz": -281, "η": 0.83}, "C_Q_MHz": {"r²SCAN": -260, "LAK": -257, "HSE06": -275}, "η": {"r²SCAN": 0.4, "LAK": 0.4, "HSE06": 0.38}}], "other_atoms_within_4_Å": {"columns": "the atom (and its neighbours), its distance from the defect in Å, C_Q in MHz in the perfect film in r²SCAN, the same here in r²SCAN, LAK and HSE06, and η here in r²SCAN", "rows": ["In 9 (5 O, was 6 O) 2.28 205 179 177 185 0.52", "In 17 (5 O, was 6 O) 2.30 282 387 380 405 0.21", "O 90 (InGa3) 2.42 -1.84 2.31 2.16 2.42 0.78", "Ga 37 (5 O) 2.52 -13.8 -11.1 -11.2 -11.5 1.00", "O 93 (In2Ga, was In3Ga) 2.55 3.45 5.91 5.64 6.10 0.19", "O 159 (In2Ga2) 2.64 3.17 0.82 0.80 0.87 0.70", "O 175 (In2Ga) 2.74 6.04 5.80 5.30 6.10 0.33", "In 16 (6 O, was 5 O) 2.85 193 226 223 239 0.41", "O 77 (InGa2) 3.05 4.26 5.41 4.99 5.67 0.81", "O 176 (InGa2) 3.12 3.57 4.27 3.98 4.44 0.47", "O 81 (In3) 3.39 5.25 5.47 5.00 5.79 0.21", "O 121 (In2Ga2) 3.51 4.60 4.80 4.62 4.94 0.63", "Ga 36 (4 O) 3.56 -21.9 -21.2 -21.3 -22.1 0.70", "O 124 (InGa2, was In2Ga2) 3.73 4.55 5.84 5.54 6.04 0.21", "O 152 (In2Ga2) 3.74 2.44 3.44 3.31 3.54 0.78", "O 135 (In2Ga2, was In2Ga) 3.77 3.81 3.04 2.92 3.14 0.69", "In 20 (6 O, was 5 O) 3.89 -287 219 217 229 0.29", "Ga 45 (5 O) 3.91 -13.2 -21.4 -21.5 -22.2 0.19", "O 167 (In2Ga2, was InGa2) 3.93 3.38 2.80 2.74 2.84 0.45"]}, "run_times": ["r²SCAN ground state, with core levels and field gradients, in VASP, 2 runs (179 to 180 atoms): 662 to 745 s each on 16 vCPUs (AMD EPYC, Intel Xeon).", "LAK ground state, with core levels and field gradients, in VASP (179 atoms): 850 s on 16 vCPUs (AMD EPYC).", "HSE06 ground state, with core levels and field gradients, in VASP (179 atoms): 3,722 s on 16 vCPUs (AMD EPYC)."]}